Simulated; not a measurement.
{"material": "amorphous Be₂Nb₂O₇ on Si", "family": "amorphous insulators on silicon, germanium and other cubic channels", "design": {"channel": "Si", "host": "Nb", "guest": "Be", "share": 0.5, "nitrogen": 0}, "what": "one cell of amorphous Be₂Nb₂O₇", "formula": "Be20Nb20O70", "method": "Quenched from the melt with the learned potential PET-MAD, which also gave the vibrations, and relaxed with its cell in r²SCAN (our DFT code). The gap with vibrations is from one snapshot, so its difference from the gap at rest is noisy. A gap is at Γ. It passes over one filled level for every 20 anions, and up to as many empty ones that are spread over fewer than ten atoms. The number of empty levels that are passed over is 0 in r²SCAN, 0 in HSE06, and in dielectric-dependent PBE0 0 at rest and 1 in the snapshot. So those four gaps may not all end on the same level. With no empty level passed over in each, and the same filled ones, the gaps would be 3.79, 4.89, 6.05 and 5.62 eV. Our DFT code is version 0.2.0, and VASP is version 6.6.1, in our patched build r10. PET-MAD gives forces in two ways, as the gradient of its energy and by a quicker direct prediction, which needn't agree with it. This cell was quenched with the gradient, and the glasses in the method's own check against measurements with the direct forces. The optical permittivity is from r²SCAN in VASP.", "check_against_measurements": {"summary": "This method failed its check, against internal photoemission from one group on 12 channels and photoemission from seven groups on silicon. Between channels, a change in the insulator's conduction edge over the channel's valence edge was 0.68 eV off (root mean square), where 0.5 was allowed and predicting no change gives 0.70. A change of insulator was 0.69 eV off for electrons, against 0.64, and 0.87 for holes, against 0.92. Without silica, both were about twice as far off as predicting no change. Against internal photoemission, the conduction edges of insulators other than silica lay 0.5 eV too low on silicon, on average, and 0.5 eV too high on germanium. Barriers for holes were 0.7 eV too high on average, and Al₂O₃'s and HfO₂'s on silicon 0.9 to 2.3 eV too high. Nine of the alloy channels weren't compared, SiGe among them. The channel's gap, which the barrier for electrons subtracts, is unchecked, as are the density, the permittivity and the bonds.", "properties": {}}, "caveats": ["By our own rule, a cell is partly crystallised if its cations' strongest Bragg peak is over half a perfect crystal's. Glassy ones have 0.15 to 0.4 of it, and some lie between.", "The hybrid's gaps of these glasses can miss those of real films by about 2 eV either way. Silica's is 9.9 eV against a measured 8.9 (Afanas'ev and Stesmans, 2000)."], "quench_ps": 15.0, "partly_crystallised": false, "density_g_cm3": 3.402, "optical_permittivity_zz": 3.436, "gap_ev": {"r2scan": 3.791, "hse06": 4.888, "dielectric_dependent_pbe0": 6.05, "dielectric_dependent_pbe0_with_vibrations": 5.863}, "cations": {"Be": {"anions_around": 3.35, "median_bond_angstrom": 1.573}, "Nb": {"anions_around": 5.05, "median_bond_angstrom": 1.918}}, "largest_force_left_ev_angstrom": 0.036, "structure_from_learned_potential": {"lattice_angstrom": [[11.552, 0.0, 0.0], [0.0, 11.552, 0.0], [0.0, 0.0, 11.552]], "sites_fractional": [["Be", 0.289, 0.9062, 0.0179], ["O", 0.7041, 0.0447, 0.7425], ["O", 0.5267, 0.3926, 0.23], ["Be", 0.1237, 0.5166, 0.9389], ["O", 0.4091, 0.1606, 0.3413], ["O", 0.2182, 0.5737, 0.8685], ["O", 0.1243, 0.5414, 0.6213], ["Nb", 0.4615, 0.1608, 0.5031], ["O", 0.2769, 0.7433, 0.6791], ["O", 0.1295, 0.5372, 0.0747], ["O", 0.9004, 0.0701, 0.8772], ["O", 0.1657, 0.4476, 0.2879], ["O", 0.8021, 0.2028, 0.5988], ["O", 0.5366, 0.7912, 0.8866], ["Nb", 0.7916, 0.0609, 0.236], ["Be", 0.9369, 0.8244, 0.2899], ["Nb", 0.3554, 0.7396, 0.4022], ["O", 0.8406, 0.7361, 0.3526], ["Be", 0.1158, 0.8826, 0.4667], ["Nb", 0.8837, 0.7947, 0.5155], ["O", 0.6178, 0.2652, 0.9372], ["Be", 0.5042, 0.8901, 0.9654], ["Be", 0.1677, 0.4275, 0.1547], ["O", 0.0331, 0.1439, 0.6221], ["Nb", 0.9255, 0.1607, 0.0176], ["O", 0.3614, 0.9569, 0.7608], ["O", 0.6152, 0.8331, 0.348], ["O", 0.2974, 0.5938, 0.4468], ["O", 0.035, 0.2549, 0.9039], ["Nb", 0.0991, 0.2392, 0.7589], ["Nb", 0.2263, 0.1481, 0.0914], ["O", 0.3962, 0.1721, 0.8489], ["O", 0.1812, 0.0895, 0.7631], ["O", 0.416, 0.2655, 0.6074], ["Be", 0.303, 0.0658, 0.8323], ["Be", 0.8344, 0.7473, 0.9642], ["O", 0.2427, 0.0675, 0.2251], ["Nb", 0.6757, 0.6883, 0.3657], ["O", 0.5649, 0.6024, 0.4739], ["O", 0.9782, 0.3361, 0.6796], ["O", 0.1922, 0.8179, 0.0406], ["Nb", 0.7523, 0.9989, 0.8868], ["Be", 0.558, 0.9445, 0.2994], ["O", 0.7114, 0.2454, 0.2116], ["O", 0.7909, 0.8468, 0.8877], ["Be", 0.7357, 0.2921, 0.6753], ["Be", 0.7894, 0.347, 0.1457], ["Nb", 0.2513, 0.587, 0.7138], ["Nb", 0.6037, 0.6481, 0.8844], ["O", 0.6198, 0.0493, 0.2474], ["Be", 0.7367, 0.3313, 0.9177], ["O", 0.1507, 0.9342, 0.5882], ["O", 0.7908, 0.06, 0.4083], ["Nb", 0.5549, 0.2409, 0.2585], ["Nb", 0.8943, 0.4248, 0.3805], ["Be", 0.114, 0.045, 0.6518], ["O", 0.0071, 0.5288, 0.45], ["Nb", 0.8913, 0.439, 0.7861], ["O", 0.0798, 0.101, 0.056], ["O", 0.7126, 0.4559, 0.1148], ["O", 0.9356, 0.2925, 0.4531], ["O", 0.2071, 0.3081, 0.1047], ["O", 0.5768, 0.0067, 0.9492], ["O", 0.5845, 0.2474, 0.4192], ["O", 0.3876, 0.7239, 0.2474], ["O", 0.3508, 0.0377, 0.5296], ["O", 0.4321, 0.8173, 0.5263], ["O", 0.7597, 0.5037, 0.4254], ["O", 0.5121, 0.551, 0.9508], ["O", 0.4246, 0.9348, 0.2848], ["O", 0.7787, 0.064, 0.0491], ["O", 0.7908, 0.2981, 0.7948], ["Nb", 0.7431, 0.057, 0.5652], ["O", 0.2847, 0.0357, 0.9724], ["O", 0.9874, 0.7145, 0.5971], ["Nb", 0.0877, 0.7068, 0.0857], ["Nb", 0.3201, 0.9006, 0.6219], ["O", 0.0334, 0.7489, 0.2241], ["O", 0.9168, 0.1545, 0.1879], ["O", 0.8952, 0.3989, 0.2274], ["O", 0.4122, 0.8741, 0.0597], ["O", 0.623, 0.6102, 0.723], ["O", 0.7467, 0.7036, 0.5404], ["O", 0.2228, 0.3319, 0.7389], ["O", 0.5832, 0.0514, 0.5456], ["O", 0.8351, 0.2975, 0.0194], ["O", 0.7359, 0.6626, 0.9954], ["O", 0.2233, 0.8235, 0.4132], ["Be", 0.3177, 0.3582, 0.6366], ["Be", 0.9424, 0.2385, 0.5788], ["O", 0.8595, 0.9199, 0.2249], ["O", 0.9949, 0.8732, 0.4129], ["O", 0.9607, 0.7223, 0.9933], ["O", 0.0093, 0.4908, 0.8752], ["Be", 0.6104, 0.4899, 0.1894], ["O", 0.8363, 0.9247, 0.6006], ["Be", 0.3561, 0.0488, 0.2906], ["Be", 0.7506, 0.5301, 0.0172], ["Nb", 0.1777, 0.4818, 0.4421], ["Be", 0.9931, 0.5778, 0.589], ["O", 0.4428, 0.1854, 0.1104], ["O", 0.2373, 0.3582, 0.5115], ["O", 0.7618, 0.4741, 0.8957], ["O", 0.3633, 0.4893, 0.6661], ["Be", 0.4085, 0.8406, 0.1868], ["O", 0.8678, 0.535, 0.6569], ["O", 0.6665, 0.3916, 0.6221], ["Nb", 0.505, 0.1601, 0.9609], ["Nb", 0.6728, 0.5458, 0.5834], ["O", 0.6231, 0.6138, 0.2394]]}, "structure_after_r2scan": {"lattice_angstrom": [[11.584, -0.049, -0.008], [-0.049, 11.627, 0.05], [-0.008, 0.05, 11.447]], "sites_fractional": [["Be", 0.2879, 0.9123, 0.0165], ["O", 0.7074, 0.0504, 0.7455], ["O", 0.5233, 0.3884, 0.2245], ["Be", 0.1263, 0.5173, 0.9403], ["O", 0.4114, 0.1556, 0.3403], ["O", 0.2181, 0.5813, 0.8713], ["O", 0.1236, 0.544, 0.6245], ["Nb", 0.4614, 0.1644, 0.5058], ["O", 0.2725, 0.7489, 0.6785], ["O", 0.1301, 0.5387, 0.0761], ["O", 0.905, 0.0628, 0.8818], ["O", 0.1665, 0.4519, 0.2893], ["O", 0.8041, 0.2012, 0.5976], ["O", 0.541, 0.7927, 0.8899], ["Nb", 0.7856, 0.0572, 0.2359], ["Be", 0.9295, 0.8223, 0.2857], ["Nb", 0.349, 0.7538, 0.3937], ["O", 0.8365, 0.7343, 0.3523], ["Be", 0.1105, 0.8878, 0.4622], ["Nb", 0.8819, 0.7939, 0.5148], ["O", 0.6191, 0.2649, 0.9339], ["Be", 0.5039, 0.8933, 0.9622], ["Be", 0.1684, 0.4296, 0.1557], ["O", 0.0322, 0.1433, 0.6203], ["Nb", 0.9258, 0.1596, 0.0194], ["O", 0.3619, 0.9563, 0.7634], ["O", 0.6068, 0.8241, 0.3493], ["O", 0.2923, 0.6091, 0.4481], ["O", 0.0358, 0.2499, 0.9035], ["Nb", 0.1006, 0.2379, 0.7569], ["Nb", 0.2272, 0.1512, 0.0928], ["O", 0.3985, 0.1708, 0.8441], ["O", 0.1829, 0.0895, 0.7585], ["O", 0.4172, 0.2706, 0.6081], ["Be", 0.303, 0.0667, 0.83], ["Be", 0.8426, 0.7447, 0.9594], ["O", 0.2453, 0.0649, 0.2241], ["Nb", 0.6723, 0.6818, 0.3685], ["O", 0.5702, 0.5934, 0.48], ["O", 0.9812, 0.3349, 0.6773], ["O", 0.1947, 0.8211, 0.0421], ["Nb", 0.7545, 0.9969, 0.8893], ["Be", 0.554, 0.9381, 0.303], ["O", 0.708, 0.2405, 0.2099], ["O", 0.7905, 0.8449, 0.8893], ["Be", 0.7406, 0.2853, 0.6802], ["Be", 0.7882, 0.3439, 0.1471], ["Nb", 0.2507, 0.5931, 0.7147], ["Nb", 0.6112, 0.6529, 0.8894], ["O", 0.6139, 0.0433, 0.2483], ["Be", 0.7405, 0.3274, 0.9183], ["O", 0.1467, 0.9366, 0.5846], ["O", 0.7856, 0.0603, 0.4078], ["Nb", 0.5517, 0.2386, 0.256], ["Nb", 0.8979, 0.4263, 0.3797], ["Be", 0.1127, 0.0457, 0.6493], ["O", 0.0093, 0.5322, 0.4497], ["Nb", 0.8955, 0.4345, 0.787], ["O", 0.0794, 0.1045, 0.0626], ["O", 0.7124, 0.4515, 0.1146], ["O", 0.9383, 0.2944, 0.4521], ["O", 0.2069, 0.31, 0.1076], ["O", 0.577, 0.008, 0.9463], ["O", 0.5815, 0.2503, 0.4188], ["O", 0.3797, 0.7237, 0.2385], ["O", 0.3471, 0.0439, 0.5304], ["O", 0.4249, 0.8246, 0.524], ["O", 0.7644, 0.5009, 0.4288], ["O", 0.5242, 0.5573, 0.9645], ["O", 0.4194, 0.9277, 0.2898], ["O", 0.7733, 0.0673, 0.0477], ["O", 0.7994, 0.2906, 0.7987], ["Nb", 0.7415, 0.0564, 0.5674], ["O", 0.2803, 0.04, 0.9708], ["O", 0.9867, 0.7155, 0.5966], ["Nb", 0.0898, 0.7084, 0.0814], ["Nb", 0.3157, 0.9055, 0.6223], ["O", 0.0244, 0.7495, 0.2158], ["O", 0.9136, 0.1495, 0.1901], ["O", 0.8949, 0.3967, 0.2262], ["O", 0.4118, 0.8822, 0.0572], ["O", 0.6275, 0.6065, 0.7289], ["O", 0.7476, 0.6999, 0.5422], ["O", 0.2247, 0.3303, 0.7407], ["O", 0.5815, 0.055, 0.5503], ["O", 0.8366, 0.2949, 0.0218], ["O", 0.7478, 0.6579, 0.9959], ["O", 0.2166, 0.8339, 0.4028], ["Be", 0.3196, 0.3632, 0.6387], ["Be", 0.943, 0.2378, 0.5776], ["O", 0.8497, 0.9164, 0.2224], ["O", 0.9899, 0.8738, 0.4083], ["O", 0.9708, 0.7212, 0.9782], ["O", 0.0155, 0.4842, 0.8742], ["Be", 0.6077, 0.4862, 0.1847], ["O", 0.831, 0.9225, 0.5993], ["Be", 0.3545, 0.0445, 0.295], ["Be", 0.755, 0.5255, 0.017], ["Nb", 0.1799, 0.4892, 0.4433], ["Be", 0.994, 0.5798, 0.5892], ["O", 0.4413, 0.1836, 0.1069], ["O", 0.24, 0.3667, 0.5131], ["O", 0.7676, 0.4686, 0.896], ["O", 0.3618, 0.4944, 0.6704], ["Be", 0.4045, 0.841, 0.1825], ["O", 0.8704, 0.5335, 0.6578], ["O", 0.6733, 0.3875, 0.6319], ["Nb", 0.5064, 0.1596, 0.9573], ["Nb", 0.6795, 0.5406, 0.5904], ["O", 0.6225, 0.6066, 0.2412]]}, "run_times": ["r²SCAN and HSE06 on the channel's crystal in our DFT code (8 atoms): 26 s on 16 vCPUs (Intel Xeon).", "melt and quench of the insulator on the channel with PET-MAD, 10 runs (225 atoms): 705 to 1,757 s each on 16 vCPUs (AMD EPYC, Intel Xeon).", "r²SCAN relaxation of the stack in our DFT code, 10 runs (225 atoms): 147 to 414 s each on 16 vCPUs (AMD EPYC, Intel Xeon).", "melt, quench and vibrations of the glass with PET-MAD, on its energy's gradient, 6 runs (110 atoms): 6,662 to 7,071 s each on 4 vCPUs (AMD EPYC).", "r²SCAN relaxation of the glass in our DFT code, 6 runs (110 atoms): 147 to 1,696 s each on 16 vCPUs (AMD EPYC, Intel Xeon).", "levels of the glass in our DFT code, once with HSE06 and twice with dielectric-dependent PBE0, 6 runs (110 atoms): 192 to 618 s each on 16 vCPUs (AMD EPYC)."]}